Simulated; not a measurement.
{"formula": "Ca2ZrRuO6", "space_group": "P2_1/c", "property": "magnetic moments under pressure", "method": {"name": "r²SCAN, from cells of slightly less and more volume with the shape and atoms relaxed, at 0 K", "program": "dft", "known_error": "In our tests of r²SCAN on three strongly magnetic metals, the net moment's fall with pressure was within 12% of the measured one in two of them, but three times too small in YFe₂, and in 29 crystals whose d ln m/d ln V was 1 or more, another meta-GGA found no magnetic order in half, and typically differed by a factor of two in the rest."}, "notes": ["The remaining notes are on the crystal's structure and ground state.", "Without a U, r²SCAN can turn an insulating oxide or halide with moments into a metal.", "r²SCAN can give a metal moments that are too large, or that the real one lacks, and can choose the wrong order."], "caution": "The crystal's structure or ground state is in some doubt; see the notes after the results.", "structure": {"cell": {"a": 5.487, "b": 5.652, "c": 9.482, "beta": 124.36}, "sites": [["Ca", "4e", 0.2682, 0.0554, 0.7527], ["Zr", "2a", 0, 0, 0], ["Ru", "2d", 0.5, 0, 0.5], ["O", "4e", 0.1595, 0.029, 0.2572], ["O", "4e", 0.2564, 0.6982, 0.0492], ["O", "4e", 0.3543, 0.2066, 0.0509]], "relaxed_in": "r²SCAN", "starting_structure": "a calculated one from the Alexandria database"}, "values": {"log_moment_slope_with_log_volume": 0.07, "hydrostatic_bulk_modulus_GPa": 176}, "ground_state": {"method": "r²SCAN", "program": "dft", "energy_above_hull_meV_per_atom": 21, "magnetic_order": "ferromagnetic"}, "notes_on_the_results": {"notes": ["With 2% less and more volume (steps of 0.02 in ln V), and the shape and atoms relaxed, in the same magnetic order, the pressure changes by +3.66 and −3.37 GPa, which is a bulk modulus of 176 GPa. Each 1% of volume changes a by 0.36%, b by 0.28% and c by 0.37%, and the angles too.", "The integral of the spin density's size, which is 0.21 μB per atom, changes by −0.13% when squeezed and by +0.14% when stretched, so d ln m/d ln V is 0.07. The net moment doesn't change.", "The remaining notes are on the crystal's structure and ground state.", "The ground state leaves out spin–orbit coupling, which is strong on Ru, and can change or remove the moments, and with them the order and any gap."]}, "run_times": {"this_property": ["r²SCAN relaxation in a fixed cell, 9 runs (20 atoms, 378 k-points, spin-polarised): from 55 s (3 steps) to 2.2 min (6 steps) on 16 vCPUs (AMD EPYC), summing to 14 min."]}}